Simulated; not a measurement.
{"step": "Pt(cyclo[CH2CH2CHCHCH2CHCHCH])* → Pt* + cyclo[CH2CH2CHCHCH2CHCHCH]*", "face": "Pt(111)", "about": "Part of a network of reactions for the thermal atomic layer deposition of Pt on itself. The slab was cut from the crystal at rev-vdW-DF2's lattice (a = 3.954 Å), and is 6.8 Å thick, with its lowest 50% of atoms held. In rev-vdW-DF2's tests of this slab with Cl, CO and an adatom, a finer k-mesh than the energies' moved an energy of adsorption by up to 0.02 eV (1.5%), a wider cell (where the site was the same) by 0.03 eV (1.7%), and more held layers by 0.04 eV (2.7%), where the percentages are of those energies' mean size.", "method": "Plane-wave PAW DFT in our DFT code. rev-vdW-DF2 made the structures and vibrations, from starts that learned potentials proposed, and r²SCAN+rVV10, optB88-vdW and RPBE are single points on those structures. optB88-vdW is close kin to rev-vdW-DF2, so their agreement shows little, and RPBE has no dispersion, so it binds large fragments too weakly. A star marks what is adsorbed. Each fragment is alone in its cell on a clean face, where a film that grows is crowded and rough. Energies are electronic, with no zero-point energy unless they say so. The slab is Pt76, with its lowest 38 atoms held, in a cell of 1.29 nm² by 25 Å, with a dipole correction. Its k-mesh is 2×2 shifted for structures and 3×3 shifted for energies, which are extrapolated from a Gaussian smearing of 0.2 eV. Each energy had a search for lower electronic states. rev-vdW-DF2's also tested for a magnet, and the other methods have spin only where it found one. Wavenumbers are with the slab held still, so by the reduced mass the stretch of a bond to one of its atoms is too low, by up to about half where that atom is much the lighter. Reactants and products are each at their lowest found, and apart, from runs that aren't among those timed here. Atoms count as bonded within 1.22 times the sum of their covalent radii plus 0.1 Å, and hollows of different stacking aren't told apart.", "search": "The learned potential PET-MAD began 32 scans, and refined the lowest. Another learned potential climbed from 32 copies of the lowest tops. A second search began from a low pose of Pt(cyclo[CH2CH2CHCHCH2CHCHCH])* that DFT had relaxed. DFT tried 2 of the lowest paths, and a lower one may exist. Moves between sites and conformers are taken to be faster than the step. One calculator jumped between all these structures, which is the likely cause of any warning on its trajectory's energy.", "known_errors": ["Against 15 barriers of small molecules on Ru, Rh, Ir and NiAl, derived from measurements (three are those of functionals that match molecular beams, one of them RPBE), the mean absolute error was 0.41 eV (46% of the mean size) in rev-vdW-DF2, 0.50 (55%) in r²SCAN+rVV10, 0.35 (39%) in optB88-vdW and 0.16 (18%) in RPBE. On average rev-vdW-DF2 put the 7 from the gas 0.56 eV (77%) too low, the 5 splittings on the surface 0.29 eV (31%) too low and the 3 recombinations 0.28 eV (22%) too high. In rev-vdW-DF2, 29 differences between them of over 0.2 eV (0.87 on average) were 58% off, and 86% had the right sign. So rev-vdW-DF2 missed our pass mark (0.2 eV and 25%, with differences under 50% off and 85% right in sign). RPBE met it. Trends between faces are barely tested. No measured case had a halogen, a precursor or a large ligand, or was on Mo or a silicide.", "In all 26 whole reactions that were checked against tabulated enthalpies (of metal halides, carbonyls and RuO₄), all four methods put the way from the gaseous precursor to the film too far uphill, by a mean 1.6 to 1.9 eV a molecule (47% to 57% of the mean size). Their spread doesn't show this error, and how it's shared among the steps is unknown.", "A random 162 steps were searched again on PET-MAD alone, about three times as hard and from another seed. In rev-vdW-DF2 its top was over 0.1 eV lower (about 14% of a typical barrier) in 24, and that much higher in 11. Only 10 of the lower ones were converged saddles that lead to the products, and those were at most 0.5 eV lower.", "As a test of the program alone, VASP made r²SCAN+rVV10 single points on the same structures for 1099 steps of smaller fragments without spin. Its barriers differed from our DFT code's by a mean 0.004 eV (0.6% of their mean size), and by at most 0.03."], "outcome": "The top is a saddle that was converged on DFT's forces, with a negative curvature along its mode. DFT relaxations from its two sides gave the structures before and after it. Those could stop at 0.05 eV/Å, so either may be a shelf and no true minimum. It's the highest point of a path of several stages, not all of which DFT followed.", "top_above_the_reactants_eV": {"rev-vdW-DF2": 1.34, "r²SCAN+rVV10": 1.27, "optB88-vdW": 1.37, "RPBE": 1.77, "range": "0.50 eV, 35% of their mean size (0.10 eV without RPBE)"}, "reaction_energy_eV": {"rev-vdW-DF2": 0.52, "r²SCAN+rVV10": 0.38, "optB88-vdW": 0.56, "RPBE": 0.91, "range": "0.53 eV, 89% of their mean size (0.18 eV without RPBE)", "signs": "agree"}, "rates": {"about": "By transition-state theory, at kT/h over the highest in free energy of the top and the two sides, with no tunnelling, diffusion or count of equivalent paths. Where two fragments meet, a constant is per site, and is to be multiplied by both coverages. The adsorbate's atoms vibrate harmonically on a rigid slab, with imaginary modes and those under 50 cm⁻¹ raised to that, which understates the entropy of what is loosely bound.", "°C": [200, 300, 400], "forward": {"rev-vdW-DF2_zero_point_change_to_the_top_eV": -0.03, "rev-vdW-DF2_prefactor_over_the_top_at_300_°C_per_s": "4.5e+12", "log10_rate_constant_per_s": {"rev-vdW-DF2": [-1.3, 1.2, 2.9], "r²SCAN+rVV10": [-0.6, 1.7, 3.4], "optB88-vdW": [-1.6, 0.9, 2.7], "RPBE": [-5.9, -2.6, -0.3], "range": [5.3, 4.3, 3.7], "range_without_RPBE": [1.0, 0.8, 0.7]}}, "backward": {"rev-vdW-DF2_zero_point_change_to_the_top_eV": -0.02, "rev-vdW-DF2_prefactor_over_the_top_at_300_°C_per_s": "5.5e+12", "log10_rate_constant_per_s": {"rev-vdW-DF2": [4.3, 5.8, 6.8], "r²SCAN+rVV10": [3.4, 5.1, 6.2], "optB88-vdW": [4.4, 5.9, 6.9], "RPBE": [3.8, 5.4, 6.5], "range": [1.0, 0.8, 0.7], "range_without_RPBE": [1.0, 0.8, 0.7]}}}, "in_rev-vdW-DF2": {"apart": {"Pt(cyclo[CH2CH2CHCHCH2CHCHCH])*": "Pt to 3 Pt; C to 1 Pt (×2)", "Pt*": "Pt to 3 Pt", "cyclo[CH2CH2CHCHCH2CHCHCH]*": "C to 1 Pt (×5)"}, "along_the_path": {"before": {"eV_against_the_top_on_the_structures_mesh": -0.75, "parting_Pt1–C11_Å": 2.04, "bonded": "Pt to 3 Pt; C to 1 Pt (×4)"}, "top": {"eV_against_the_top_on_the_structures_mesh": 0.0, "parting_Pt1–C11_Å": 2.69, "bonded": "Pt to 3 Pt; C to 1 Pt (×5)"}, "after": {"eV_against_the_top_on_the_structures_mesh": -0.03, "parting_Pt1–C11_Å": 3.06, "bonded": "Pt to 3 Pt; C to 1 Pt (×5)"}}, "at_the_top": {"bonds_to_the_slab_Å": {"Pt1–Pt(s)": [2.56, 2.56, 2.61], "C2–Pt(s)": [2.28], "C4–Pt(s)": [2.16], "C9–Pt(s)": [2.17], "C11–Pt(s)": [2.33], "C19–Pt(s)": [2.1]}, "own_bonds_Å": {"C2–C4": 1.43, "C4–C6": 1.51, "C6–C9": 1.51, "C9–C11": 1.42, "C11–C13": 1.51, "C13–C16": 1.52, "C2–C19": 1.49, "C16–C19": 1.52}, "bader_charge_e": 0.15, "bader_charges_e": {"Pt1": -0.06, "C2": -0.06, "C4": -0.04, "C6": 0.05, "C9": -0.04, "C11": -0.08, "C13": 0.06, "C16": 0.06, "C19": -0.03}, "work_function_eV": {"clean": 5.95, "with_it": 4.47}, "d_band_centre_of_the_bonded_atoms_when_clean_eV": -2.18, "largest_move_of_a_slab_atom_Å": 0.39, "wavenumbers_cm-1": "22 75 88 100 109 137 160 186 231 292 312 346 384 409 479 503 536 641 703 729 786 797 831 848 864 920 954 963 992 1020 1041 1043 1135 1176 1184 1202 1227 1271 1297 1315 1327 1335 1356 1375 1390 1408 1412 1427 1433 2602 2844 2893 2901 2922 2938 2942 2955 2956 2978 3002", "structure_Å": "Pt1 0.00 0.00 1.90; C2 -1.03 5.57 2.24; H3 -0.84 6.65 2.32; C4 -2.42 5.27 2.39; H5 -3.00 6.17 2.66; C6 -3.16 4.03 2.84; H7 -4.22 4.20 2.59; H8 -3.12 4.01 3.96; C9 -2.77 2.67 2.32; H10 -3.61 1.98 2.25; C11 -1.51 2.09 2.64; H12 -1.57 0.97 2.73; C13 -0.57 2.76 3.61; H14 -1.18 3.37 4.30; H15 -0.12 1.96 4.23; C16 0.58 3.62 3.10; H17 1.10 4.02 3.99; H18 1.32 2.98 2.59; C19 0.25 4.81 2.21; H20 1.06 5.54 2.32; Pt(s) 1.13 -1.33 0.03; Pt(s) 0.84 1.56 -0.01; Pt(s) -1.60 -0.20 -0.08; Pt(s) -2.13 5.44 0.25; Pt(s) -1.80 2.59 0.38; Pt(s) 0.46 4.35 0.16"}}, "doubts": ["Some of these results are doubtful; see the notes after them."], "notes_on_the_results": {"doubts": ["On a rigid slab the saddle has no imaginary mode, so its lowest one is left out of the rates."]}, "run_times": ["a search for a fragment's poses with the learned potential PET-MAD (96 atoms): 824 s on 16 vCPUs (AMD EPYC).", "a search for a step's saddles with the learned potential PET-MAD, 3 runs (96 atoms): 658 to 6,101 s each on 16 vCPUs (AMD EPYC, Intel Xeon).", "rev-vdW-DF2 search for a saddle and its ends in our DFT code, with the learned potential PET-MAD choosing the steps, 3 runs (96 atoms): 768 to 2,221 s each on 16 vCPUs (AMD EPYC, Intel Xeon).", "rev-vdW-DF2 relaxation of a slab in our DFT code (76 atoms): 85 s on 16 vCPUs (Intel Xeon).", "rev-vdW-DF2 single point on a slab in our DFT code, with a search for lower electronic states, 3 runs (76 to 96 atoms): 26 to 716 s each on 16 vCPUs (AMD EPYC, Intel Xeon).", "r²SCAN+rVV10 single point on a slab in our DFT code, with a search for lower electronic states, 2 runs (76 to 96 atoms): 201 to 295 s each on 16 vCPUs (AMD EPYC).", "optB88-vdW single point on a slab in our DFT code, with a search for lower electronic states, 2 runs (76 to 96 atoms): 104 to 106 s each on 16 vCPUs (AMD EPYC).", "RPBE single point on a slab in our DFT code, with a search for lower electronic states, 2 runs (76 to 96 atoms): 75 to 88 s each on 16 vCPUs (AMD EPYC, Intel Xeon).", "searches for saddles and their ends with a learned potential, and not DFT (96 atoms): 20 s on one shared H100.", "rev-vdW-DF2 force constants of an adsorbate by finite differences in our DFT code, 4 runs (96 atoms): 758 to 1,247 s each on 16 vCPUs (AMD EPYC, Intel Xeon)."]}